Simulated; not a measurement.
{"formula": "LaSmCr2O8", "space_group": "I-4m2", "property": "refractive index and optical absorption", "method": {"name": "r²SCAN+U by independent particles, moved to HSE06's gap, without excitons, local fields, phonons or spin–orbit coupling", "program": "our DFT code", "known_error": "We have no test on magnets or with 4f electrons held in the core, and in our tests on 54 other crystals with direct gaps over 1.2 eV, it missed the refractive index measured below the gap by 3% on average."}, "notes": ["HSE06 can hold up moments and open a false gap in a compound that is really a metal, as many with one d electron or a mixed valence are.", "The onsets share the error of HSE06's gap. In our tests on 44 magnetic insulators of 3d metals, HSE06 missed the measured gap, mostly an edge of absorption, by 0.7 eV on average, and was usually too wide.", "Coordinates of k are in the reciprocal axes of the conventional cell.", "The remaining notes are on the crystal's structure and ground state.", "Sm is calculated as trivalent, with its 4f electrons held in the core, so their moment and levels are left out. Its PAW file is pslibrary's, regenerated with an added f projector that was set by agreement with VASP.", "r²SCAN+U can choose the wrong magnetic order, or give one to a crystal that really has none."], "structure": {"cell": {"a": 7.335, "c": 6.425}, "sites": [["La", "2a", 0, 0, 0], ["Sm", "2c", 0, 0.5, 0.25], ["Cr", "2b", 0, 0, 0.5], ["Cr", "2d", 0, 0.5, 0.75], ["O", "8i", 0.1792, 0, 0.6676], ["O", "8i", 0.3259, 0, 0.0762]], "relaxed_in": "r²SCAN+U (U = 1 eV on Cr)", "starting_structure": "a calculated one from the Alexandria database"}, "values": {"refractive_index_at_long_wavelengths": 2.03, "electronic_permittivity": 4.14, "refractive_index_at_589_nm": 2.11, "refractive_index_at_589_nm_by_polarisation": {"across c": 2.07, "along c": 2.19}, "birefringence_at_long_wavelengths": 0.139, "birefringence_at_589_nm": 0.123, "abbe_number": null, "onset_of_direct_absorption_at_1_per_μm_eV": 2.33, "onset_above_band_gap_eV": 0.17, "onset_of_direct_absorption_at_10_per_μm_eV": 4.16, "direct_absorption_at_589_nm_per_μm": 0, "efficiency_of_an_ideal_solar_cell_0.5_μm_thick_by_direct_absorption_percent": 8.0}, "ground_state": {"method": "r²SCAN+U", "program": "our DFT code", "energy_above_hull_meV_per_atom": 10, "magnetic_order_without_4f_moments": "ferrimagnetic"}, "notes_on_the_results": {"notes": ["Every transition is moved up by 1.74 eV, which makes the least direct gap 2.20 eV, as in HSE06. The band gap in HSE06 is 2.17 eV, and without a phonon or the flip of a spin nothing is absorbed between the two.", "The transition across r²SCAN+U's least direct gap, at the zone-boundary point k = (1, 0, 0), is forbidden or nearly so: its Kane energy 2|p|²/m is under 0.01 eV. No transition at that point up to 3.0 eV higher has a mean Kane energy of 1 eV.", "Some polarisation reaches 1 per μm at 2.29 eV, and at 2.50 eV all of them do, a spread of 0.21 eV. By axis, it is first reached at 2.29 eV across c and 2.50 eV along c.", "Up to 9 eV, the mean ε₂, smoothed, has 6 peaks, of which the lowest in energy and the most prominent are 0.27 at 2.5 eV, 2.0 at 4.8 eV, 5.6 at 7.2 eV and 6.0 at 8.1 eV.", "The mean index rises by 0.0201 from 656 to 486 nm, for an Abbe number of 55.4, which doesn't count, since the crystal absorbs at or near those wavelengths.", "Sunlight (AM1.5G) offers 11.2 mA/cm² above the band gap of 2.17 eV, of which a film 500 nm thick on a mirror, with no reflection at its front, absorbs 4.7. With only the radiative loss of a perfect absorber with that gap, a film's efficiency would be 8.0%. That is as uncertain as the absorption near the edge.", "The shift exceeds the gap that it corrects, so the strength of the absorption near the edge is uncertain. Where that absorption is strong, the index is uncertain too, even at long wavelengths. In a magnet one shift for all transitions is crude, and those within an ion's own shell, which colour many such crystals, are missing. The 4f electrons of Sm are held in the core, so every transition from or to them is missing, and the real crystal can absorb light below these onsets. r²SCAN+U misplaces the f levels of La, so the transitions from or to them are unreliable.", "The remaining notes are on the crystal's structure and ground state.", "Its opposed Cr moments are equal, as in an antiferromagnet, and it counts as ferrimagnetic only because no symmetry relates their sites.", "In our tests on oxides of tetravalent or pentavalent Cr, so narrow a gap in r²SCAN with a U was typically a quarter of HSE06's. So it may be several times too narrow, though the only one that we could set against measurement was too wide."]}, "run_times": {"this_property": ["Our DFT code, HSE06 single point with band energies (12 atoms, 45 k-points, bands at 2 k-points, spin-polarised): 8.5 min on 16 vCPUs (AMD EPYC).", "Our DFT code, r²SCAN+U single point with independent-particle optics, 2 runs (12 atoms, 6×6×6 k-mesh, spin-polarised): 44 s (1 k-point for the optics, 42 empty bands) and 12 min (65 empty bands) on 4 vCPUs (AMD EPYC).", "Together these used 3.1 vCPU-hours."]}}